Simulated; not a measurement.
{"formula": "Ti5Ge2Si2", "space_group": "Cmce", "property": "orbital make-up of the electronic states", "method": {"name": "r²SCAN, with Löwdin's projections of the states", "program": "our DFT code", "known_error": "In our tests on 61 crystals, our DFT code and VASP agreed within 0.05 eV on a centre and 1 point on a share nine times in ten, but another choice of orbitals often changes a share by 10 to 60% of itself, and typically moves a centre by 0.1 eV, or by 0.3 for an early metal's d and 0.7 for a metal's p."}, "notes": ["Our DFT code projects the states on free atoms' orbitals, made orthogonal by Löwdin's method, and our own script averages over energy, so counts and shares are approximate.", "A shell's centre is the mean energy of the middle 80% of its filled states, over all its element's atoms, and its marks are the means around their 10% and 90% points. Its count includes its share of the bonds, so a formally empty shell has one too.", "Energies are from the Fermi level, and states are counted down to −17 eV. A shell may have gaps between its marks, so its centre is a mean and needn't be a level. Weight in a distant band can pull a mark far out, and the centre too.", "Densities of states are of both spins, and are converged to about 5%, except beside narrow peaks and in dips. Those at the Fermi level are averaged over about 0.1 eV, so beside a steep edge they take in its tail.", "The rest of the states lies in shells that aren't named, such as most elements' outer s, or in no orbital, as between the atoms. Most metals' empty p shells aren't projected on, so their neighbours' counts and shares take in part of that weight."], "caution": "The crystal's structure or ground state is in some doubt; see the notes after the results.", "values": {"filled_shells": {"Ti 3d": {"electrons_per_atom": 3.0, "centre_eV": -1.74, "lower_mark_eV": -5.1, "upper_mark_eV": -0.3}, "Ge 4s": {"electrons_per_atom": 1.4, "centre_eV": -8.82, "lower_mark_eV": -9.8, "upper_mark_eV": -6.2}, "Ge 4p": {"electrons_per_atom": 3.1, "centre_eV": -2.73, "lower_mark_eV": -4.9, "upper_mark_eV": -1.2}, "Si 3p": {"electrons_per_atom": 3.1, "centre_eV": -3.33, "lower_mark_eV": -6.3, "upper_mark_eV": -1.7}}, "states_at_the_fermi_level_per_eV_per_atom": 0.67, "mean_states_per_eV_per_atom_in_ranges_from_the_fermi_level": {"−1.5 to 0 eV": 0.69, "−0.3 to 0 eV": 0.74, "0 to 0.3 eV": 0.56, "0 to 1.5 eV": 0.73}, "shares_at_the_fermi_level_percent": {"Ti 3d": 86, "Ge 4p": 6, "Si 3p": 3, "the rest": 6}, "states_at_the_fermi_level_per_eV_per_atom_of_its_element": {"Ti 3d": 1.03, "Ge 4s": 0.01, "Ge 4p": 0.17, "Si 3p": 0.078}}, "structure": {"cell": {"a": 12.778, "b": 6.72, "c": 6.643}, "sites": [["Ti", "4a", 0, 0, 0], ["Ti", "16g", 0.1326, 0.1684, 0.3305], ["Ge", "8d", 0.2072, 0, 0], ["Si", "8f", 0, 0.1279, 0.6271]], "relaxed_in": "r²SCAN", "starting_structure": "a calculated one from the Alexandria database"}, "ground_state": {"method": "r²SCAN", "program": "our DFT code", "energy_above_hull_meV_per_atom": 25, "magnetic_order": "ferromagnetic", "kind_of_order_is_decided_in_this_method": false}, "notes_on_the_results": {"notes": ["Within 1.5 eV of the Fermi level the density of states, per eV and atom and averaged over about 0.1 eV, is highest (1.05) at +1.40 eV. Within 1.5 eV of the Fermi level it is lowest (0.43) at −0.80 eV.", "The remaining notes are on the crystal's structure and ground state.", "The magnetic order is undecided, since the lowest states are too close to rank with confidence. DFT often gives a metal weak moments that the real one lacks, so this one's may not be real."]}, "run_times": {"this_property": ["Our DFT code, r²SCAN single point with density of states (18 atoms, 6×6×6 k-mesh, 1,210-point k-mesh for the density of states, spin-polarised): 2.0 min on 16 vCPUs (AMD EPYC)."]}}